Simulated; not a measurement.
{"formula": "BaAlH4I", "space_group": "C2/m", "property": "orbital make-up of the electronic states", "method": {"name": "r²SCAN, with Löwdin's projections of the states", "program": "our DFT code", "known_error": "In our tests on 61 crystals, our DFT code and VASP agreed within 0.05 eV on a centre and 1 point on a share nine times in ten, but another choice of orbitals often changes a share by 10 to 60% of itself, and typically moves a centre by 0.1 eV, or by 0.3 for an early metal's d and 0.7 for a metal's p."}, "notes": ["Our DFT code projects the states on free atoms' orbitals, made orthogonal by Löwdin's method, and our own script averages over energy, so counts and shares are approximate.", "A shell's centre is the mean energy of the middle 80% of its filled states, over all its element's atoms, and its marks are the means around their 10% and 90% points. Its count includes its share of the bonds, so a formally empty shell has one too.", "Energies are from the valence-band top, and states are counted down to −12 eV, or −17 for Ba 5p, Al 3p and I 5p. A shell may have gaps between its marks, so its centre is a mean and needn't be a level. Weight in a distant band can pull a mark far out, and the centre too.", "The shares of the highest filled and the lowest empty state are means over any states that are degenerate with them. Those within 0.3 eV can differ, since a flatter band nearby can outweigh that state.", "The rest of the states lies in shells that aren't named, such as most elements' outer s, or in no orbital, as between the atoms. Most metals' empty p shells aren't projected on, so their neighbours' counts and shares take in part of that weight.", "The empty d shell of Ba is projected on for the shares, and not for the counts.", "The d shell of Ba is wide enough to take in part of the neighbours' states, so its weight in the filled states can be too high.", "These states are calculated without spin–orbit coupling, which would split Ba 5p and I 5p.", "The remaining notes are on the crystal's structure and ground state.", "The gap in r²SCAN is typically 20 to 30% too narrow, by our tests."], "structure": {"cell": {"a": 12.991, "b": 6.585, "c": 6.629, "beta": 90.96}, "sites": [["Ba", "4i", 0.23, 0, 0.2768], ["Al", "4i", 0.0849, 0, 0.7239], ["H", "4i", 0.0371, 0, 0.3184], ["H", "4i", 0.1124, 0, 0.9606], ["H", "8j", 0.14, 0.1931, 0.6119], ["I", "4i", 0.3661, 0, 0.8143]], "relaxed_in": "r²SCAN", "starting_structure": "a calculated one from the Alexandria database"}, "values": {"filled_shells": {"Ba 5p": {"electrons_per_atom": 6.0, "centre_eV": -11.97, "lower_mark_eV": -12.2, "upper_mark_eV": -11.3}, "Al 3p": {"electrons_per_atom": 1.8, "centre_eV": -2.1, "lower_mark_eV": null, "upper_mark_eV": -1.2}, "H 1s": {"electrons_per_atom": 1.3, "centre_eV": -2.36, "lower_mark_eV": -5.2, "upper_mark_eV": -0.8}, "I 5p": {"electrons_per_atom": 5.7, "centre_eV": -0.85, "lower_mark_eV": -1.7, "upper_mark_eV": -0.3}}, "shares_within_0.3_eV_of_the_valence_band_top_percent": {"I 5p": 81, "H 1s": 13, "Ba 5d": 3, "Al 3p": 1, "the rest": 2}, "shares_within_0.3_eV_of_the_conduction_band_bottom_percent": {"Ba 5d": 79, "Al 3p": 14, "I 5p": 3, "the rest": 4}, "shares_of_the_highest_filled_state_percent": {"I 5p": 78, "H 1s": 17, "Al 3p": 1, "Ba 5d": 1, "the rest": 3}, "shares_of_the_lowest_empty_state_percent": {"Ba 5d": 80, "Al 3p": 15, "I 5p": 2, "the rest": 3}}, "ground_state": {"method": "r²SCAN", "program": "our DFT code", "energy_above_hull_meV_per_atom": 28, "magnetic_order": "none"}, "notes_on_the_results": {"notes": ["Part of Al 3p lies far down, among the s bands, which pull its lower mark down to −4.1 eV, so that isn't given as a value.", "The highest energy at which Ba 5p holds most of the states is −11.83 eV, and the next band begins 0.70 eV above that."]}, "run_times": {"this_property": ["Our DFT code, r²SCAN single point with density of states, 2 runs (14 atoms, 100 k-points, 900-point k-mesh for the density of states): 35 to 57 s each on 16 vCPUs (Intel Xeon).", "Of these, the runs added for the analysis of the shells (methods run: r²SCAN) used 15 vCPU-minutes.", "Of these, the runs added for the analysis of the band edges (methods run: r²SCAN) used 9.3 vCPU-minutes.", "A calculation may also rest on runs that weren't added for it."]}}